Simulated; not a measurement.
{"formula": "LiBC4O8", "space_group": "Pnma", "property": "relaxed structure and formation energy", "method": {"name": "r²SCAN", "program": "dft", "known_error": "On oxides and halides in our tests, it missed measured formation enthalpies by 0.07 eV per atom and volumes by 1% on average. Its competing phases and elements may have used any of our builds. Put on one zero, their energies agreed within 0.13 meV per atom in nine of ten, but about one magnetic run in fifty ended in another state."}, "notes": ["A learned potential took the relaxation's first steps, and DFT finished it. No distortion of lower symmetry was looked for, except any that an order of spins or orbitals brings, so the crystal may be unstable against one.", "The hull is built from a list of measured and predicted phases of these elements, in the same method. Most of those were relaxed by a learned potential and then loosely by DFT, which in a few left the potential's cell as it was.", "A label such as C1 counts that element's sites, in the structure's order.", "Our list of phases has no other structure of this formula, so none was compared.", "The gap in r²SCAN is typically 20 to 30% too narrow, by our tests."], "structure": {"cell": {"a": 6.428, "b": 7.476, "c": 13.188}, "sites": [["Li", "4c", 0.0213, 0.25, 0.1817], ["B", "4c", 0.0927, 0.25, 0.5414], ["C", "4c", 0.2607, 0.25, 0.0178], ["C", "4c", 0.4117, 0.25, 0.1069], ["C", "8d", 0.1477, 0.6466, 0.1446], ["O", "4c", 0.0732, 0.25, 0.0276], ["O", "4c", 0.1013, 0.25, 0.428], ["O", "4c", 0.3557, 0.25, 0.1948], ["O", "4c", 0.368, 0.25, 0.934], ["O", "8d", 0.0311, 0.5485, 0.1891], ["O", "8d", 0.1985, 0.0949, 0.584]], "relaxed_in": "r²SCAN", "before_relaxation": {"source": "a measured one from the Crystallography Open Database", "space_group": "Pnma", "cell": {"a": 6.364, "b": 7.6, "c": 13.171}, "sites": [["Li", "4c", 0.034, 0.25, 0.175], ["B", "4c", 0.089, 0.25, 0.5403], ["C", "4c", 0.2636, 0.25, 0.0195], ["C", "4c", 0.42, 0.25, 0.109], ["C", "8d", 0.1451, 0.6484, 0.1462], ["O", "4c", 0.0753, 0.25, 0.0295], ["O", "4c", 0.117, 0.25, 0.4292], ["O", "4c", 0.3627, 0.25, 0.1955], ["O", "4c", 0.365, 0.25, 0.9319], ["O", "8d", 0.0205, 0.5535, 0.1881], ["O", "8d", 0.2012, 0.0991, 0.5845]]}}, "values": {"formation_energy_eV_per_atom": -1.509, "energy_above_hull_meV_per_atom": 115, "cohesive_energy_eV_per_atom": 5.86, "band_gap_eV": 3.92, "gap_is_direct": false, "least_direct_gap_eV": 3.95, "density_g_per_cm3": 2.03, "volume_Å3_per_atom": 11.32, "magnetic_order": "none", "dimensions_of_bonding": 3, "is_polar": false, "nearest_neighbours_Å": {"C–O": 1.2, "B–O": 1.46, "Li–O": 1.95}, "neighbours": {"Li": "5 O at 1.95 to 2.23 Å", "B": "4 O (2 at 1.46, 1 at 1.48 and 1 at 1.50 Å)", "C1, C2 and C3": "2 O at 1.20 to 1.33 Å (126 to 128° apart) and 1 C at 1.52 to 1.55 Å", "O1 and O5": "1 C at 1.20 to 1.21 Å and 1 Li at 2.06 to 2.23 Å", "O2, O4 and O6": "1 C at 1.30 to 1.33 Å and 1 B at 1.46 to 1.50 Å (C–O–B 109 to 110°)", "O3": "1 C at 1.21 Å and 2 Li at 1.95 and 2.16 Å"}, "shortest_distances_of_other_pairs_Å": {"Li–Li": 3.68}, "lowest_mixture_of_other_formulas": [{"formula": "CO2", "space_group": "Pa-3", "share_of_atoms": 0.582, "formation_energy_eV_per_atom": -1.365, "structure_is_from": "the Materials Project"}, {"formula": "Li3B7O12", "space_group": "P-1", "share_of_atoms": 0.225, "formation_energy_eV_per_atom": -2.594, "structure_is_from": "the Materials Project"}, {"formula": "Li2CO3", "space_group": "C2/c", "share_of_atoms": 0.122, "formation_energy_eV_per_atom": -2.024, "structure_is_from": "the Materials Project"}, {"formula": "C", "share_of_atoms": 0.071}], "energy_above_that_mixture_meV_per_atom": 115}, "measured": ["Measured at 295 K: a = 6.364 Å, b = 7.600 Å and c = 13.171 Å (Zavalij et al., Acta Crystallographica B, 2003; COD 2104021). The relaxed volume is 0.5% smaller. In the measured cell, the relaxed fractional coordinates put every atom within 0.12 Å of its measured place.", "Measured: volume 11.37 Å³/atom (295 K, diffraction)."], "notes_on_the_results": {"notes": ["Through its 5 O, Li shares corners with 2 Li (Li–O–Li 128°). Through its 4 O, B shares no corner. That count leaves out C.", "The formation energy is relative to bcc Li, α-rhombohedral B, graphite and O₂ molecules.", "The relaxed crystal is itself among the listed phases, one from the Materials Project, and the Materials Project or the COD lists a sample in its space group.", "No moments survive from a start with parallel spins.", "The band gap is indirect, from Γ to a point near k = (0, 0.43, 0). The least direct gap lies at a point near k = (0, 0.34, 0). Here k is in the reciprocal axes of the conventional cell."]}, "run_times": {"relaxation_and_ground_state": ["The learned potential PET-MAD, first guess at the structure, which DFT may not use (56 atoms): 32 s on 4 vCPUs (AMD EPYC).", "r²SCAN single point, 2 runs (56 atoms): 13 s (18 k-points, spin-polarised) and 16 s (64 k-points) on 16 vCPUs (AMD EPYC).", "r²SCAN relaxation (56 atoms, 18 k-points, 7 steps): 18 s on 16 vCPUs (AMD EPYC).", "r²SCAN single point with band energies, 3 runs (56 atoms, 18 k-points): from 8 s (bands at 16 k-points) to 23 s (bands at 48 k-points) on 16 vCPUs (AMD EPYC), summing to 42 s.", "Together these used 26 vCPU-minutes."]}}